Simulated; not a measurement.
{"formula": "Lu2O2(O2)", "space_group": "C2/m", "property": "elastic stiffness", "method": {"name": "r²SCAN, from the stresses under strains of about 1% with the atoms relaxed, at 0 K", "program": "dft", "known_error": "In our tests of r²SCAN on semiconductors and insulators without moments, the bulk modulus was typically 6% from the measured one (167 crystals), and the shear modulus 4%, mostly too high (57)."}, "notes": ["The constants are the independent ones, in Voigt's notation, with x along a and y in the plane of a and b.", "The first three moduli are a polycrystal's, as Hill's means of Reuss's and Voigt's bounds, and they give the sound speeds and the Debye temperature. The hydrostatic bulk modulus is a single crystal's, in the limit of zero pressure. The minimum conductivity is Cahill's estimate of what vibrations alone would carry in the same solid fully disordered, at high temperature, and isn't the crystal's.", "An elastically stable crystal can still have unstable vibrations.", "The remaining notes are on the crystal's structure and ground state.", "The gap in r²SCAN is typically 20 to 30% too narrow, by our tests."], "structure": {"cell": {"a": 6.762, "b": 3.577, "c": 6.035, "beta": 95.77}, "sites": [["Lu", "4i", 0.1795, 0, 0.2278], ["O", "4i", 0.1454, 0, 0.8535], ["O", "4i", 0.4042, 0, 0.5478]], "relaxed_in": "r²SCAN", "starting_structure": "a calculated one from the Alexandria database"}, "values": {"bulk_modulus_GPa": 174, "shear_modulus_GPa": 77.9, "young_modulus_GPa": 203, "poisson_ratio": 0.31, "elastically_stable": true, "elastic_constants_GPa": {"C11": 297, "C12": 146, "C13": 121, "C22": 250, "C23": 126, "C33": 242, "C44": 93.8, "C55": 109, "C66": 76.1, "C15": -43.3, "C25": 16.0, "C35": 6.7, "C46": 8.7}, "density_g_per_cm3": 9.47, "hydrostatic_bulk_modulus_GPa": 173, "bulk_modulus_bounds_GPa": [173, 175], "shear_modulus_bounds_GPa": [73.6, 82.2], "universal_anisotropy_index": 0.6, "bulk_over_shear_modulus": 2.23, "young_moduli_along_x_y_z_GPa": [173, 147, 167], "linear_compressibilities_along_x_y_z_per_TPa": [1.45, 1.94, 2.39], "longitudinal_sound_speed_km_per_s": 5.42, "transverse_sound_speed_km_per_s": 2.87, "mean_sound_speed_km_per_s": 3.21, "debye_temperature_K": 416, "minimum_lattice_thermal_conductivity_W_per_m_K": 1.2}, "ground_state": {"method": "r²SCAN", "program": "dft", "energy_above_hull_meV_per_atom": 25, "magnetic_order": "none"}, "run_times": {"this_property": ["r²SCAN relaxation in a fixed cell for the elastic constants, 8 runs (6 atoms, 256 k-points): from 15 s (4 steps) to 40 s (5 steps) on 4 vCPUs (Intel Xeon), summing to 2.7 min."]}}